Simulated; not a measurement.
{"formula": "Zr2CS", "space_group": "P6_3/mmc", "property": "relaxed structure and formation energy", "method": {"name": "r²SCAN", "program": "dft", "known_error": "On compounds other than oxides and halides in our tests, it missed measured formation enthalpies by 0.06 eV per atom and volumes by 1.6% on average. Its competing phases and elements may have used any of our builds. Put on one zero, their energies agreed within 0.13 meV per atom in nine of ten, but about one magnetic run in fifty ended in another state."}, "notes": ["A learned potential took the relaxation's first steps, and DFT finished it. No distortion of lower symmetry was looked for, except any that an order of spins or orbitals brings, so the crystal may be unstable against one.", "The hull is built from a list of measured and predicted phases of these elements, in the same method. Most of those were relaxed by a learned potential and then loosely by DFT, which in a few left the potential's cell as it was.", "In our tests the cohesive energies of 22 transition metals missed by 0.4 eV per atom on average, and a compound carries its elements' errors in proportion.", "The states at the Fermi level are averaged over about 0.1 eV.", "Our list of phases has no other structure of this formula, so none was compared."], "structure": {"cell": {"a": 3.427, "c": 12.2}, "sites": [["Zr", "4f", "1/3", "2/3", 0.6003], ["C", "2a", 0, 0, 0], ["S", "2c", "1/3", "2/3", 0.25]], "relaxed_in": "r²SCAN", "before_relaxation": {"source": "a measured one from the Crystallography Open Database", "space_group": "P6_3/mmc", "cell": {"a": 3.396, "c": 12.11}, "sites": [["Zr", "4f", "1/3", "2/3", 0.599], ["C", "2a", 0, 0, 0], ["S", "2c", "1/3", "2/3", 0.25]]}}, "values": {"formation_energy_eV_per_atom": -1.552, "energy_above_hull_meV_per_atom": 0, "cohesive_energy_eV_per_atom": 7.04, "band_gap_eV": 0.0, "states_at_fermi_level_per_eV_per_atom": 0.17, "unenhanced_sommerfeld_coefficient_mJ_per_K2_per_mol_of_atoms": 0.41, "density_g_per_cm3": 6.06, "volume_Å3_per_atom": 15.51, "magnetic_order": "none", "dimensions_of_bonding": 3, "is_polar": false, "nearest_neighbours_Å": {"Zr–C": 2.33, "Zr–S": 2.69}, "neighbours": {"Zr": "3 C at 2.33 Å, 3 S at 2.69 Å and 10 Zr (3 at 3.15, 6 at 3.43 and 1 at 3.65 Å) [ZrC₃S₃ octahedron, angles 79 to 95°]", "C": "6 Zr at 2.33 Å", "S": "6 Zr at 2.69 Å"}, "lowest_mixture_of_other_formulas": [{"formula": "Zr3C2S", "space_group": "P6_3/mmc", "share_of_atoms": 0.75, "formation_energy_eV_per_atom": -1.376, "structure_is_from": "OQMD"}, {"formula": "ZrS", "space_group": "P-6m2", "share_of_atoms": 0.25, "formation_energy_eV_per_atom": -1.859, "structure_is_by_analogy": true}], "energy_above_that_mixture_meV_per_atom": -55}, "measured": ["Measured at an unlisted temperature: a = 3.396 Å and c = 12.110 Å (Wyckoff, Crystal Structures, volume 1, 1963; COD 9008972). The relaxed volume is 2.6% larger. In the measured cell, the relaxed fractional coordinates put every atom within 0.02 Å of its measured place.", "The measured linear thermal expansion is 8.04 × 10⁻⁶/K, along c, from room temperature to 873 K, by high-temperature x-ray diffraction, on a powder (Wang et al., arXiv:2111.08257, 2021). Expansion usually quickens as a crystal warms, so a value that takes in higher temperatures tends to lie above the one at 300 K.", "The measured linear thermal expansion is 8.61 × 10⁻⁶/K, in the basal plane, from room temperature to 873 K, by high-temperature x-ray diffraction, on a powder (Wang et al., arXiv:2111.08257, 2021). Expansion usually quickens as a crystal warms, so a value that takes in higher temperatures tends to lie above the one at 300 K.", "Measured: band gap 0 eV (211 MAX phase, hexagonal, metallic, no gap).", "Measured: density 6.2 g/cm³ (theoretical density from lattice parameters).", "Measured: density 6.2 g/cm³.", "Measured: volume 15.12 Å³/atom (diffraction)."], "notes_on_the_results": {"notes": ["Through its 3 C and 3 S, Zr shares a face with 1 Zr, edges with 9 Zr, and corners with 9 Zr (Zr–C/S–Zr 137 to 180°).", "The formation energy is relative to ω-Zr (lower in r²SCAN than its usual form), graphite and orthorhombic S₈.", "The relaxed crystal is itself among the listed phases, one from the Materials Project, and the Materials Project or the COD lists a sample in its space group.", "No lower state came from starting with parallel spins.", "Its electrons could fill whole bands, but these overlap the next by at least 0.98 eV."]}, "run_times": {"relaxation_and_ground_state": ["r²SCAN single point, 5 runs (8 atoms): from 6 s (98 k-points, spin-polarised) to 11 s (784 k-points) on 4 vCPUs (AMD EPYC), summing to 39 s.", "r²SCAN relaxation (8 atoms, 363 k-points, 4 steps): 10 s on 4 vCPUs (AMD EPYC).", "r²SCAN relaxation (8 atoms, 784 k-points, 5 steps): 6 s on 16 vCPUs (AMD EPYC).", "r²SCAN single point with band energies (8 atoms, 576 k-points, bands at 180 k-points): 15 s on 4 vCPUs (AMD EPYC).", "Together these used 5.9 vCPU-minutes."]}}